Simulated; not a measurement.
{"material": "amorphous B₅₅N₂₃H₂₂ at 2.413 g/cm³", "nominal_atomic_percent": {"B": 55.0, "H": 22.0, "N": 23.0}, "how_its_cells_were_made": "Learned potentials (NEPs) cooled 6 melts of about 118 atoms (starting temperature 3400 to 3900 K) at 7.4 to 130 K/ps, at the stated density. Of several coolings of each, the amorphous one of lowest energy was annealed by the learned potential PET-MAD. The amorphous ones were 6 from NEP89. VASP, in r²SCAN+rVV10 without spin, then relaxed each glass's atoms at 0 K. Springs hindered gas molecules from forming while it was hot. The density is an input. So fast a quench leaves far more dangling bonds than a real film has, and the composition may really crystallise or unmix.", "cell": "Number 3 of 6. One cell's values scatter about the glass's.", "atoms_in_the_cell": {"B": 65, "H": 26, "N": 27}, "structure": {"method": "A learned potential's quench, last relaxed in r²SCAN+rVV10 by our DFT code.", "cubic_cell_side_angstrom": 9.133, "positions_angstrom": {"B": [[2.93, 2.38, 1.53], [0.51, 9.12, 8.43], [4.11, 1.14, 1.88], [1.01, 3.75, 5.4], [8.6, 0.04, 2.75], [1.57, 8.85, 5.0], [0.78, 4.28, 2.87], [2.3, 0.51, 6.34], [5.79, 5.96, 0.73], [6.36, 7.38, 7.14], [1.45, 1.98, 2.49], [3.08, 1.74, 3.18], [1.7, 5.41, 8.16], [3.8, 7.54, 6.94], [0.9, 0.42, 2.03], [0.76, 0.92, 7.01], [1.83, 7.13, 4.56], [6.48, 3.17, 6.49], [6.97, 6.32, 4.84], [5.07, 5.49, 3.1], [1.56, 1.56, 0.82], [6.67, 5.4, 8.43], [1.87, 9.02, 0.72], [8.25, 3.61, 6.51], [3.44, 0.01, 3.06], [3.69, 0.71, 8.05], [8.25, 7.48, 4.64], [0.9, 1.86, 8.5], [1.8, 0.53, 3.5], [1.83, 2.17, 7.09], [6.2, 0.75, 3.1], [1.83, 8.08, 8.29], [3.18, 1.01, 0.45], [2.52, 3.68, 6.46], [5.86, 3.09, 3.44], [7.42, 4.24, 0.34], [2.06, 8.36, 2.34], [6.81, 7.35, 2.72], [7.88, 7.33, 0.27], [7.16, 3.93, 7.8], [8.84, 5.13, 0.52], [7.71, 1.87, 6.19], [6.08, 1.58, 0.62], [5.93, 1.84, 7.17], [0.46, 7.46, 5.5], [0.11, 6.69, 2.54], [4.55, 8.01, 3.55], [8.74, 5.77, 4.85], [8.77, 3.64, 8.25], [3.93, 3.34, 5.56], [3.05, 5.87, 4.73], [7.26, 0.61, 8.76], [3.6, 3.38, 3.83], [5.0, 5.79, 8.27], [0.28, 2.28, 6.17], [6.61, 8.91, 6.55], [4.55, 6.66, 5.44], [3.52, 1.82, 6.28], [4.11, 1.94, 4.59], [3.46, 8.7, 1.37], [3.13, 6.12, 6.4], [7.56, 4.87, 3.24], [8.18, 2.46, 3.06], [5.67, 5.11, 6.89], [2.55, 4.23, 4.71]], "H": [[7.39, 1.67, 0.41], [4.1, 5.16, 8.66], [0.85, 6.74, 0.57], [5.98, 7.98, 1.0], [4.9, 7.93, 8.67], [7.76, 1.29, 5.17], [5.56, 4.33, 5.01], [8.86, 2.42, 8.69], [5.52, 2.28, 8.98], [1.73, 4.61, 2.24], [8.26, 6.51, 7.46], [6.16, 0.03, 5.5], [0.61, 2.44, 4.95], [2.18, 6.29, 2.58], [8.62, 9.11, 1.01], [4.15, 4.94, 1.35], [6.17, 1.75, 4.99], [0.54, 7.18, 6.66], [6.11, 0.24, 9.08], [3.22, 3.47, 1.16], [6.77, 3.57, 1.05], [4.15, 7.82, 1.02], [7.07, 7.7, 4.93], [2.96, 6.61, 0.04], [4.41, 7.98, 5.78], [2.65, 8.12, 4.81]], "N": [[0.39, 2.92, 2.83], [5.56, 1.34, 1.87], [5.3, 3.99, 5.93], [1.6, 7.05, 2.94], [4.26, 6.54, 3.97], [9.01, 6.53, 1.02], [2.02, 6.7, 8.8], [7.23, 3.5, 3.32], [2.94, 8.68, 7.41], [7.45, 6.69, 8.05], [6.63, 7.2, 1.16], [7.12, 0.93, 7.32], [2.53, 5.0, 7.11], [5.56, 1.76, 4.17], [4.83, 4.01, 3.32], [4.79, 5.66, 1.66], [8.28, 7.74, 3.11], [0.61, 4.66, 8.69], [6.54, 5.94, 3.41], [9.0, 4.59, 5.66], [8.33, 8.79, 0.04], [7.7, 1.08, 3.04], [8.95, 5.35, 3.26], [4.62, 1.33, 7.17], [5.88, 8.38, 3.28], [6.0, 6.32, 5.99], [4.99, 7.3, 7.89]]}}, "density": {"method": "It's an input.", "g_per_cm3": 2.41}, "pressure": {"method": "The static pressure at that density, in r²SCAN+rVV10 by our DFT code.", "known_error": "It was within 1.5 GPa of VASP's in 19 films. It depends on the quench, and isn't a prediction of a deposited film's stress.", "caution": "Some of these results are doubtful; see the notes after them.", "gpa": 12.6, "notes_on_the_results": {"caution": ["At this density the quenched network is strongly compressed, so the values below aren't those of a film that is free of stress."]}}, "thermal_conductivity": {"method": "Calculated by the harmonic theory of Allen and Feldman, in r²SCAN+rVV10 without spin, by our plane-wave PAW DFT code. That relaxed the cell's atoms again at its volume, to 0.003 eV/Å, and found its force constants by perturbation theory, at 500 eV and the k-point (¼, ¼, ¼). They were interpolated to 4×4×4 wavevectors, with the long-ranged forces of the Born charges. A mode's diffusivity sums its couplings to the others by the heat flux, and we gave that sum's delta function a Gaussian's standard deviation of 2.3 meV, which is four spacings of the lower half of the modes. The modes have Bose–Einstein statistics, and the structure is frozen at every temperature. Anharmonicity, the long free paths of sound waves, any electrons' heat and a film's interfaces are left out.", "known_error": "It failed its check, and can read far too low. For 17 films of silicon nitride, silicon and carbon at room temperature, it gave a median 0.7 of the measured value, and 0.4 to 1.0 for eight in ten. It told them apart no better than one constant does. Hydrogenated silicon came out at a third of the measured value, and a bulk diamond-like carbon at under a tenth. Three carbon films read 0.8 to 1.5 at room temperature, and 0.4 to 0.9 at 100 K.", "cautions": ["Some of these results are doubtful; see the notes after them."], "at_300_k_w_per_m_k": 1.44, "along_x_y_and_z_at_300_k_w_per_m_k": [1.58, 1.49, 1.25], "by_temperature_w_per_m_k": {"100 K": 0.412, "150 K": 0.716, "200 K": 0.998, "250 K": 1.24, "300 K": 1.44, "400 K": 1.72, "500 K": 1.91, "600 K": 2.03}, "notes_on_the_results": {"cautions": ["In this cell, halving or doubling the Gaussian changes the value at 300 K by 11%.", "In this cell, halving or doubling the Gaussian changes the value at 100 K by 33%."]}}, "dielectric_response": {"method": "Perturbation theory in r²SCAN+rVV10 by our DFT code, on a shifted 2×2×2 mesh, with the ions' part from the harmonic modes at Γ. One soft mode can dominate that part in a cell.", "known_error": "These weren't checked against measurements, and defect levels in a quenched cell's gap can inflate them. In 16 cells the electronic constant was a median 7% above that of a method in VASP, and the static one 11%.", "electronic_dielectric_constant": 7.3, "static_dielectric_constant": 10.2, "mean_born_charges_e": {"B": 0.88, "H": 0.0, "N": -2.13}}, "run_times": ["r²SCAN+rVV10 relaxation, perturbation theory with a field and Allen–Feldman sums in our DFT code (118 atoms): 454 s on 16 vCPUs (AMD EPYC)."]}